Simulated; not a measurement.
{"formula": "Dy3Fe2Si3", "space_group": "Cmcm", "property": "magnetic ground state among collinear orders", "method": {"name": "r²SCAN", "program": "our DFT code", "known_error": "On metals of V to Ni other than oxides and halides in our tests, it told rightly whether a magnet has a net moment or is an antiferromagnet in 82 of 96, made strong magnets' net moments 14% too large on average, and gave moments to 13 of 22 that have no magnetic order. Its competing phases and elements may have used one too. Put on one zero, their energies agreed within 0.13 meV per atom in nine of ten, but about one magnetic run in fifty ended in another state."}, "notes": ["The moments are spins alone, and a site's is that within a sphere whose radius is about 0.4 of its atom's shortest bond.", "A label such as Dy2 counts that element's sites, in the structure's order.", "Dy is calculated as trivalent, with its 4f electrons held in the core, so their moment and levels are left out. Its PAW file is pslibrary's, regenerated with an added f projector that was set by agreement with VASP.", "r²SCAN puts the magnetic metals Cr, Fe and Co too low in energy beside many of their compounds, so one that has been made can seem unstable, most of all where that element is among its competing phases.", "r²SCAN can give a metal moments that are too large, or that the real one lacks, and can choose the wrong order."], "caution": "Some of these results are doubtful; see the notes after them.", "values": {"magnetic_order_without_4f_moments": "antiferromagnetic", "kind_of_order_is_decided_in_this_method": true, "net_moment_without_4f_moments_μB_per_formula_unit": 0.0, "site_moments_without_4f_moments_μB": {"Dy2": [0.05, -0.05], "Fe": [2.4, -2.4]}, "list_of_orders": [{"order": "spins opposed in all of the Fe–Fe pairs at 3.19 Å, none at 4.13 Å, none at 4.58 Å and all at 5.10 Å", "energy_meV_per_magnetic_atom": -30}, {"order": "the ground state's order (spins opposed in half of the Fe–Fe pairs at 3.19 Å, all at 4.13 Å, none at 4.58 Å and none at 5.10 Å)", "energy_meV_per_magnetic_atom": -25}, {"order": "spins opposed in half of the Fe–Fe pairs at 3.19 Å, all at 4.13 Å, all at 4.58 Å and none at 5.10 Å", "energy_meV_per_magnetic_atom": -17.5}, {"order": "spins opposed in all of the Fe–Fe pairs at 3.19 Å, none at 4.13 Å, all at 4.58 Å and all at 5.10 Å", "energy_meV_per_magnetic_atom": -9.4}, {"order": "parallel spins", "energy_meV_per_magnetic_atom": 0}]}, "structure": {"cell": {"a": 4.134, "b": 10.493, "c": 13.792}, "sites": [["Dy", "4c", 0, 0.1332, 0.25], ["Dy", "8f", 0, 0.4185, 0.1125], ["Fe", "8f", 0, 0.2858, 0.5833], ["Si", "4c", 0, 0.8263, 0.25], ["Si", "8f", 0, 0.1194, 0.0399]], "relaxed_in": "r²SCAN", "starting_structure": "a calculated one from the Materials Project"}, "ground_state": {"method": "r²SCAN", "program": "our DFT code", "energy_above_hull_meV_per_atom": 34}, "notes_on_the_results": {"notes": ["By their coarse meshes of k-points, the list's energies can be several meV off.", "Spins are opposed in half of the Fe–Fe pairs at 3.18 Å and in all at 4.13 Å. The spins form (110) layers 1.6 to 2.2 Å apart, two up and two down.", "This is the lowest state found from 14 collinear starts. The list's distances and energies, per Fe, are from rougher runs with fewer k-points, on the structure relaxed from parallel spins. With the two compared states relaxed and with the full k-points, this state lies 53 meV per Fe below parallel spins. The order that is lowest in the list ends 0.9 meV per Fe above this one. The list leaves out further states, from +1.5 up.", "In its magnetic order, a distortion shifts atoms by up to 0.02 Å, which is averaged out in the structure that is given."]}}